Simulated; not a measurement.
{"property": "the formation energy and dipole of a step, from a vicinal face", "crystal": "WSi₂, in the C11b structure", "terrace": "(110)", "step": "the step along [1-10]", "vicinal_face": "(1 1 -1)", "PBEsol_sizes_ang": {"terraces' width": 7.82, "step's period": 4.53, "step's height": 2.27}, "series": ["The step along [1-10] on WSi₂(110), by the terraces' width", "The step along [1-10] between (110) terraces, on the (1 1 -1) faces of C11b crystals, by the crystal"], "method": "Plane-wave PAW DFT in VASP 6.6.1, in r²SCAN+rVV10, PBEsol, RPBE and LDA, with the datasets Si and W_sv (made for PBE), a cutoff of 400 eV and 0.3 eV of first-order Methfessel–Paxton smearing, from which the energies are extrapolated to none. In rVV10, b is 11.95. PBEsol relaxed the atoms, keeping their symmetry, until no force passed 0.009 eV/Å, with rough real-space projectors and 21 k-points in the whole zone. Each method's energy is a single point on that structure, stretched to the method's own bulk lattice, on 105 k-points in PBEsol and as dense a mesh in the others. Each slab's energy includes a small correction for the truncation of its Ewald sum. The runs have no spin. There is no spin–orbit, zero-point or thermal term. No reconstruction was tried, though some real faces and edges have one.", "definitions": "A vicinal face is a regular staircase of terraces and steps, each one layer high. The step's energy is the face's energy less that of its terraces, for each period or length of step, so it includes the steps' interaction at this spacing. The terraces' part is read from a straight line through the energies of relaxed flat slabs of 4 to 11 layers, whose single points have 625 k-points, at as many W atoms for the area projected on the terrace. That fit, and the mean that gives the terrace's work function, weight the thicker slabs more. The edge can end at different rows of atoms, and 3 such endings are given, from the lowest in PBEsol up. No edge with partly filled rows or swapped atoms was tried. An edge with more or less Si has an energy that depends on the chemical potentials. It's given midway between the limits that the pure elements set at 0 K, and at each limit, though other compounds may narrow that range. The dipole is the fall in the work function from the flat terrace's, times the face's area for each period of step and the vacuum's permittivity, and is positive with its positive end outward. Each slab was cut from the bulk crystal with a centre of inversion, so that its two faces are alike, and no atom is held. Lengths are in Å, and atoms are listed from the outermost in. Neighbours are those within 3.13 Å as cut. An atom's move and the mean change in its distances to them are from the slab as cut. Its d centre is the mean energy of its filled d states, relative to the Fermi level.", "known_errors": "This method missed our check against 13 measured step energies, some of which are free energies at high temperature. r²SCAN+rVV10's median error was 17% (PBEsol 11%, LDA 14%, RPBE 41%), within our mark of 20%, but only 61% of clearly different pairs came in the right order, where we asked for 80%. Its eight values on Cu, Ag, Pt and Pb were all within 20%, and two on TiN(100) within 31%. On Nb(110) it was five times the measured value, whose surface probably held oxygen. Its dipoles were 28% under the measured one on Cu(111), and 76% under on Pt(111). In PBEsol tests, steps' energies on Cu(111), Cu(100), Ru(0001), Mo(110) and Ir(111) stayed within ±1.5% in slabs 16 to 24 Å thick. Al's were up to 17% higher at 18 Å than at 24 Å with a denser k-mesh and wider smearing, and their dipoles were up to 3.5 times as large, or of the other sign. From 24 to 36 Å, four of Al's then stayed within ±3%, though their dipoles still moved by 10 to 28%. One on Ir(110) varied by ±9% from 18 to 30 Å, one on Pb(100) by ±10% from 18 to 24 Å, and one on Pb(111) by ±13% from 18 to 36 Å. On wide terraces of Cu and Ag, a k-mesh 1.7 times as dense each way moved them by 1 to 3%. Relaxing in each method moved those on Cu, Ru, Mo and TiN(100) by at most 0.5%. None of 13 steps found a lower structure when shaken in a cell twice as long.", "endings": [{"ending": "the first, in which the atom with fewest neighbours is Si, with 5, and each period has 1 more Si atom than the crystal and its terraces would have", "step_energy_meV_per_period": {"r²SCAN+rVV10": -28, "PBEsol": -129, "RPBE": -119, "LDA": -120}, "step_energy_meV_per_ang": {"r²SCAN+rVV10": -6.1, "PBEsol": -28.5, "RPBE": -26.0, "LDA": -26.5}, "agreement": "The methods agree on its sign, and their range is 102% of their mean.", "step_energy_at_the_W-rich_limit_meV_per_period": {"r²SCAN+rVV10": 219, "PBEsol": 206, "RPBE": 112, "LDA": 204}, "step_energy_at_the_Si-rich_limit_meV_per_period": {"r²SCAN+rVV10": -275, "PBEsol": -464, "RPBE": -350, "LDA": -444}, "changes_in_PBEsol's_energy_per_period_in_numerical_checks": {"a slab about 13 Å thick in place of 18": "+30 meV (23%)", "a k-mesh about 1.25 times as coarse each way": "+1 meV (1%)", "the two flat slabs of the nearest thicknesses in place of the line through all": "-13 meV (10%)"}, "trial_with_spin": "In r²SCAN+rVV10, on the relaxation's k-mesh and begun with 1 μB on each transition-metal atom, the thinner slab kept no moment over 0.05 μB.", "vicinal_face's_surface_energy_J_per_m2": {"r²SCAN+rVV10": 2.593, "PBEsol": 2.399, "RPBE": 1.997, "LDA": 2.457}, "vicinal_face's_work_function_eV": {"r²SCAN+rVV10": 4.41, "PBEsol": 4.42, "RPBE": 4.28, "LDA": 4.57}, "step_dipole_debye_per_period": {"r²SCAN+rVV10": -0.112, "PBEsol": -0.043, "RPBE": -0.108, "LDA": -0.018}, "change_in_PBEsol's_dipole_on_the_thinner_slab": "+0.001 debye (2%)", "in_PBEsol": {"missing_neighbours_per_period_beyond_the_terraces'": 4.0, "fall_in_the_step's_energy_by_relaxation_meV_per_period": 64, "slab": {"face": "(1 1 -1)", "atoms": {"Si": 32, "W": 15}, "thickness_in_the_terrace's_layers": 7.5, "cell_ang": [[4.532, 0.0, 0.0], [2.266, 8.141, 0.0], [0.0, 0.0, 28.7]], "upper_face's_atoms_that_lack_neighbours": ["Si at 4.53 4.41 22.50; 5 neighbours; moved by +0.00 +0.04 -0.19; bonds -1.5%", "Si at 2.27 3.04 22.28; 7 neighbours; moved by +0.00 -0.08 -0.05; bonds -1.5%", "W at 4.53 1.93 21.83; 8 neighbours; moved by +0.00 +0.06 -0.14; bonds -1.7%; d centre -2.57 eV", "Si at 2.27 0.65 21.63; 8 neighbours; moved by +0.00 +0.04 +0.03; bonds +0.1%", "Si at 2.27 7.50 21.28; 8 neighbours; moved by +0.00 +0.00 +0.04; bonds +0.4%", "W at 4.53 6.25 20.82; 9 neighbours; moved by +0.00 +0.00 -0.05; bonds -0.9%; d centre -2.67 eV", "Si at 2.27 5.02 20.73; 9 neighbours; moved by +0.00 +0.02 +0.22; bonds +1.3%"]}}}, {"ending": "the second, in which the atom with fewest neighbours is Si, with 5, and each period has no excess of either element", "step_energy_meV_per_period": {"r²SCAN+rVV10": 509, "PBEsol": 587, "RPBE": 366, "LDA": 610}, "step_energy_meV_per_ang": {"r²SCAN+rVV10": 112.2, "PBEsol": 129.6, "RPBE": 79.9, "LDA": 135.0}, "agreement": "The methods agree on its sign, and their range is 47% of their mean.", "changes_in_PBEsol's_energy_per_period_in_numerical_checks": {"a slab about 13 Å thick in place of 18": "+37 meV (6%)", "a k-mesh about 1.25 times as coarse each way": "+1 meV (0%)", "the two flat slabs of the nearest thicknesses in place of the line through all": "-11 meV (2%)"}, "trial_with_spin": "In r²SCAN+rVV10, on the relaxation's k-mesh and begun with 1 μB on each transition-metal atom, the thinner slab kept no moment over 0.05 μB.", "vicinal_face's_surface_energy_J_per_m2": {"r²SCAN+rVV10": 2.827, "PBEsol": 2.71, "RPBE": 2.203, "LDA": 2.776}, "vicinal_face's_work_function_eV": {"r²SCAN+rVV10": 4.6, "PBEsol": 4.61, "RPBE": 4.42, "LDA": 4.79}, "step_dipole_debye_per_period": {"r²SCAN+rVV10": -0.299, "PBEsol": -0.231, "RPBE": -0.253, "LDA": -0.225}, "change_in_PBEsol's_dipole_on_the_thinner_slab": "-0.015 debye (6%)", "in_PBEsol": {"missing_neighbours_per_period_beyond_the_terraces'": 4.0, "fall_in_the_step's_energy_by_relaxation_meV_per_period": 303, "slab": {"face": "(1 1 -1)", "atoms": {"Si": 32, "W": 16}, "thickness_in_the_terrace's_layers": 8.0, "cell_ang": [[4.532, 0.0, 0.0], [2.266, 8.141, 0.0], [0.0, 0.0, 29.0]], "upper_face's_atoms_that_lack_neighbours": ["Si at 3.40 4.66 23.17; 5 neighbours; moved by +0.00 -0.33 +0.14; bonds +0.0%", "W at 1.13 3.80 22.54; 7 neighbours; moved by +0.00 +0.06 -0.12; bonds -2.4%; d centre -2.35 eV", "Si at 3.40 2.48 22.28; 8 neighbours; moved by +0.00 -0.01 -0.02; bonds -1.2%", "Si at 1.13 1.24 21.93; 8 neighbours; moved by +0.00 +0.00 -0.01; bonds -0.1%", "W at 5.66 8.18 21.43; 8 neighbours; moved by +0.00 +0.06 -0.14; bonds -1.9%; d centre -2.47 eV", "Si at 3.40 6.94 21.27; 9 neighbours; moved by +0.00 +0.06 +0.06; bonds +1.5%", "Si at 5.66 5.68 20.98; 9 neighbours; moved by +0.00 +0.06 +0.14; bonds +0.6%"]}}}, {"ending": "the third, in which the atom with fewest neighbours is W, with 5, and each period has 1 fewer Si atom than the crystal and its terraces would have", "step_energy_meV_per_period": {"r²SCAN+rVV10": 1772, "PBEsol": 1853, "RPBE": 1516, "LDA": 1870}, "step_energy_meV_per_ang": {"r²SCAN+rVV10": 390.5, "PBEsol": 409.0, "RPBE": 330.6, "LDA": 414.0}, "agreement": "The methods agree on its sign, and their range is 20% of their mean.", "step_energy_at_the_W-rich_limit_meV_per_period": {"r²SCAN+rVV10": 1525, "PBEsol": 1518, "RPBE": 1285, "LDA": 1546}, "step_energy_at_the_Si-rich_limit_meV_per_period": {"r²SCAN+rVV10": 2019, "PBEsol": 2189, "RPBE": 1747, "LDA": 2194}, "changes_in_PBEsol's_energy_per_period_in_numerical_checks": {"a slab about 13 Å thick in place of 18": "+19 meV (1%)", "a k-mesh about 1.25 times as coarse each way": "+2 meV (0%)", "the two flat slabs of the nearest thicknesses in place of the line through all": "-6 meV (0%)"}, "trial_with_spin": "In r²SCAN+rVV10, on the relaxation's k-mesh and begun with 1 μB on each transition-metal atom, the thinner slab kept no moment over 0.05 μB.", "vicinal_face's_surface_energy_J_per_m2": {"r²SCAN+rVV10": 3.376, "PBEsol": 3.26, "RPBE": 2.692, "LDA": 3.327}, "vicinal_face's_work_function_eV": {"r²SCAN+rVV10": 3.92, "PBEsol": 3.98, "RPBE": 3.77, "LDA": 4.18}, "step_dipole_debye_per_period": {"r²SCAN+rVV10": 0.37, "PBEsol": 0.392, "RPBE": 0.404, "LDA": 0.365}, "change_in_PBEsol's_dipole_on_the_thinner_slab": "-0.016 debye (4%)", "in_PBEsol": {"missing_neighbours_per_period_beyond_the_terraces'": 4.0, "fall_in_the_step's_energy_by_relaxation_meV_per_period": 265, "slab": {"face": "(1 1 -1)", "atoms": {"W": 17, "Si": 32}, "thickness_in_the_terrace's_layers": 8.5, "cell_ang": [[4.532, 0.0, 0.0], [2.266, 8.141, 0.0], [0.0, 0.0, 29.4]], "upper_face's_atoms_that_lack_neighbours": ["W at 2.27 5.59 23.24; 5 neighbours; moved by +0.00 -0.03 -0.17; bonds -4.0%; d centre -2.05 eV", "Si at 4.53 4.46 23.05; 7 neighbours; moved by +0.00 +0.09 +0.01; bonds +0.0%", "Si at 2.27 3.11 22.66; 8 neighbours; moved by +0.00 +0.00 -0.02; bonds -0.3%", "W at 4.53 1.94 22.19; 8 neighbours; moved by +0.00 +0.08 -0.13; bonds -1.3%; d centre -2.39 eV", "Si at 2.27 0.68 22.00; 8 neighbours; moved by +0.00 +0.07 +0.04; bonds +0.3%", "Si at 2.27 7.52 21.71; 9 neighbours; moved by +0.00 +0.02 +0.12; bonds +0.8%", "W at 4.53 6.25 21.19; 9 neighbours; moved by +0.00 +0.00 -0.04; bonds -0.1%; d centre -2.67 eV"]}}}], "terrace's_surface_energy_J_per_m2": {"r²SCAN+rVV10": 2.713, "PBEsol": 2.556, "RPBE": 2.132, "LDA": 2.613}, "terrace's_work_function_eV": {"r²SCAN+rVV10": 4.3, "PBEsol": 4.38, "RPBE": 4.17, "LDA": 4.56}, "crystal's_formation_energy_eV_per_formula_unit": {"r²SCAN+rVV10": -0.99, "PBEsol": -1.34, "RPBE": -0.92, "LDA": -1.3}, "bulk_lattices_ang": {"r²SCAN+rVV10": {"a": 3.209, "c": 7.799}, "PBEsol": {"a": 3.204, "c": 7.819}, "RPBE": {"a": 3.242, "c": 7.893}, "LDA": {"a": 3.194, "c": 7.792}}, "doubts": ["Some of these results are doubtful; see the notes after them."], "notes_on_the_results": {"doubts": ["Of the first ending: A numerical check moves PBEsol's -129 meV by 30 meV, so the values may be off by about as much.", "The energy is negative in r²SCAN+rVV10, PBEsol, RPBE and LDA, by which the unreconstructed terrace may be unstable against forming steps."]}, "run_times": ["r²SCAN+rVV10 fit of a bulk lattice, in VASP, 3 runs (1 to 3 atoms): 93 to 1,597 s each on 16 vCPUs (AMD EPYC, Intel Xeon).", "PBEsol fit of a bulk lattice, in VASP, 3 runs (1 to 3 atoms): 35 to 336 s each on 16 vCPUs (AMD EPYC).", "RPBE fit of a bulk lattice, in VASP, 3 runs (1 to 3 atoms): 32 to 430 s each on 16 vCPUs (AMD EPYC).", "LDA fit of a bulk lattice, in VASP, 3 runs (1 to 3 atoms): 31 to 586 s each on 16 vCPUs (AMD EPYC, Intel Xeon).", "PBEsol relaxation of a slab, in VASP, 7 runs (33 to 49 atoms): 239 to 1,231 s each on 32 vCPUs (AMD EPYC).", "r²SCAN+rVV10 single point of a slab, in VASP, 7 runs (33 to 49 atoms): 180 to 5,245 s each on 32 vCPUs (AMD EPYC, Intel Xeon).", "PBEsol relaxation of a slab, in VASP, 7 runs (12 to 30 atoms): 367 to 2,693 s each on 16 vCPUs (AMD EPYC).", "r²SCAN+rVV10 single point of a slab, in VASP, 7 runs (12 to 30 atoms): 937 to 8,452 s each on 16 vCPUs (AMD EPYC, Intel Xeon).", "PBEsol single point of a slab, in VASP, 10 runs (33 to 49 atoms): 439 to 1,789 s each on 32 vCPUs (AMD EPYC, Intel Xeon).", "PBEsol single point of a slab, in VASP, 7 runs (12 to 30 atoms): 338 to 1,881 s each on 16 vCPUs (AMD EPYC).", "RPBE single point of a slab, in VASP, 4 runs (33 to 49 atoms): 530 to 1,084 s each on 32 vCPUs (AMD EPYC, Intel Xeon).", "RPBE single point of a slab, in VASP, 7 runs (12 to 30 atoms): 368 to 2,678 s each on 16 vCPUs (AMD EPYC, Intel Xeon).", "LDA single point of a slab, in VASP, 4 runs (33 to 49 atoms): 536 to 1,688 s each on 32 vCPUs (AMD EPYC, Intel Xeon).", "LDA single point of a slab, in VASP, 7 runs (12 to 30 atoms): 410 to 2,634 s each on 16 vCPUs (AMD EPYC)."]}